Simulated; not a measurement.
{"formula": "Sr2Cu", "space_group": "C2/m", "property": "plasma frequency and Fermi velocity", "method": {"name": "r²SCAN+rVV10", "program": "The DFT code and BoltzTraP2 26.3.1", "known_error": "In our tests on 28 metals, its plasma frequencies missed the measured ones by 13% in the median and were mostly too high, most of all in the magnets Fe and FeSn, at 1.7 and 2.6 times the measured."}, "notes": ["BoltzTraP2 interpolated the bands from 2008 irreducible k-points. The sums over the Fermi surface are at 300 K, without spin–orbit coupling. The plasma frequency is Drude's, unscreened. All electrons are taken to have one mean free path λ, which isn't calculated. Correlations that make electrons heavier are left out.", "These are the figures of the magnetic order that is given, and can change much with that order."], "caution": "The crystal's structure or ground state is in some doubt; see the notes after the results.", "structure": {"cell": {"a": 15.657, "b": 4.316, "c": 6.83, "beta": 100.47}, "sites": [["Sr", "4i", 0.0869, 0, 0.2868], ["Sr", "4i", 0.3402, 0, 0.1949], ["Cu", "4i", 0.2618, 0, 0.5866]], "relaxed_in": "r²SCAN+rVV10", "starting_structure": "a calculated one from the Alexandria database"}, "values": {"plasma_frequency_eV": 2.81, "rms_fermi_velocity_1e5_m_per_s": 4.26, "resistivity_times_mean_free_path_1e-16_ohm_m2": 28.6, "lowest_plasma_frequency_eV": 2.65, "highest_plasma_frequency_eV": 3.1, "resistivity_times_mean_free_path_along_best_axis_1e-16_ohm_m2": 24.7, "resistivity_times_mean_free_path_along_worst_axis_1e-16_ohm_m2": 33.1, "spin_polarisation_of_current_percent": 3}, "ground_state": {"method": "r²SCAN+rVV10", "program": "dft", "energy_above_hull_meV_per_atom": 11, "magnetic_order": "ferromagnetic"}, "notes_on_the_results": {"notes": ["The plasma frequency is 3.10 eV at 15° from a, 2.67 at 15° from the normal to the ab plane and 2.65 along b, with a root mean square of 2.81.", "The resistivity times λ is 24.7 × 10⁻¹⁶ Ω m² along [10−1], 29.2 at 22° from the normal to the ab plane and 33.1 along b, with a harmonic mean of 28.6.", "The mean plasma frequency is 2.02 eV for the majority spin and 1.95 eV for the minority spin, which add in squares. In these sums the two spins have 0.32 and 0.31 states per eV and atom, with root-mean-square velocities of 4.29 and 4.24 × 10⁵ m/s. With one relaxation time, the current's spin polarisation is 3%, in favour of the majority spin.", "The remaining notes are on the crystal's structure and ground state.", "DFT often gives a metal weak moments that the real one lacks, so this one's may not be real."]}, "run_times": {"this_property": ["r²SCAN+rVV10 single point with band energies, 8 runs (6 atoms, 432 k-points, spin-polarised): from 34 s (bands at 104 k-points) to 43 s (bands at 1,004 k-points) on 16 vCPUs (AMD EPYC), summing to 5.2 min.", "BoltzTraP2, band interpolation and Boltzmann transport, 4 runs (6 atoms, 10 bands): from 4 s (104 irreducible k-points) to 22 s (2,008 irreducible k-points) on 4 vCPUs (AMD EPYC), summing to 35 s.", "Together these used 85 vCPU-minutes."]}}